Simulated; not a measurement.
{"formula": "HfCuAu", "space_group": "I4mm", "property": "magnetic ordering temperature, exchange couplings and magnons", "method": {"name": "r²SCAN linear response, with a classical Monte Carlo", "program": "The DFT code and UppASD 6.0.2"}, "notes": ["The spins are turned slightly, with all the electrons free to relax, and the energy is mapped on E = −Σ J e·e over pairs of unit vectors, so a positive J favours parallel spins.", "The Curie–Weiss temperature is much rougher than an ordering temperature, and can have the wrong sign where couplings compete.", "A coupling's neighbours are the number of such pairs that an atom of its first site has, on average.", "The values leave out spin–orbit coupling."], "caution": "Some of these results are doubtful; see the notes after them.", "structure": {"cell": {"a": 3.411, "c": 8.601}, "sites": [["Hf", "2a", 0, 0, 0], ["Cu", "2a", 0, 0, 0.3333], ["Au", "2a", 0, 0, 0.6774]], "relaxed_in": "r²SCAN", "starting_structure": "a calculated one, made by putting other elements into a structure from the Materials Project or the Crystallography Open Database and relaxing it with the learned potential PET-OMat"}, "values": {"curie_temperature_K": 74, "mean_field_temperature_K": 101, "curie_weiss_temperature_K": 101, "model_keeps_the_order": true, "magnon_bandwidth_meV": 281, "mean_spins_with_what_they_induce_μB": {"Hf": 0.31}, "chief_couplings": [{"pair": "Hf–Hf", "distance_Å": 3.41, "neighbours": 4, "J_meV": 4.95}, {"pair": "Hf–Hf", "distance_Å": 4.82, "neighbours": 4, "J_meV": 0.4}, {"pair": "Hf–Hf", "distance_Å": 4.93, "neighbours": 8, "J_meV": -0.33}, {"pair": "Hf–Hf", "distance_Å": 6.82, "neighbours": 4, "J_meV": 0.47}, {"pair": "Hf–Hf", "distance_Å": 6.9, "neighbours": 16, "J_meV": 0.06}, {"pair": "Hf–Hf", "distance_Å": 8.42, "neighbours": 8, "J_meV": 0.18}]}, "ground_state": {"method": "r²SCAN", "program": "dft", "energy_above_hull_meV_per_atom": 64, "magnetic_order": "ferromagnetic", "kind_of_order_is_decided_in_this_method": false}, "notes_on_the_results": {"notes": ["No d or f shell in it has a moment of over 0.25 μB, so the model takes the atoms with the largest moments for its spins. Such moments needn't act as rigid spins, so its temperatures may be far off.", "In this calculation it is a metal.", "All of one atom's couplings add up to: Hf +26.1 meV. The model fades them out between 12 and 24 Å, and each sum is of the faded ones, though the chief couplings are given whole.", "In the model this order is stable against every small turn, so no spiral, canting or other order lies lower.", "Moments this small change their size as they turn, which the model leaves out, so the temperatures may be wrong by a factor of two or more.", "The magnons are from linear spin-wave theory without anisotropy, and the stiffness D of ħω = Dq² is 762 meV Å², the geometric mean of three principal values that run from 270 to 1300. That is an exchange stiffness A of 1.9 pJ/m. But the long waves depend too much on distant couplings for that to be given as a value. The higher magnons would be broadened by the electrons' spin flips. The model holds these small moments at a fixed size, so its magnons may be far off.", "The response is on a k-mesh of 1,728 points, with a smearing of 0.1 eV.", "A metal's distant couplings converge slowly. In our test on 142 metals of up to 16 atoms, by the force theorem, a k-mesh 1.5 times as fine, with the couplings faded out by 36 Å, changed the mean-field temperature by a median 1%. It changed those stiffnesses and magnon speeds that we would give as values by a median 3%, and one in ten by over 14%, and it reversed the order's stability against small turns in 9 of the metals.", "The remaining notes are on the crystal's structure and ground state.", "The magnetic order is undecided, since a rougher run with opposed spins, which are slight within the atomic spheres, ended near or below parallel spins and wasn't followed up. DFT often gives a metal weak moments that the real one lacks, so this one's may not be real."]}, "run_times": {"this_property": ["r²SCAN single point (3 atoms, 288 k-points, spin-polarised, light settings): 7 s on 4 vCPUs (AMD EPYC).", "r²SCAN single point with exchange couplings (3 atoms, 1,728 k-points, spin-polarised): 8.1 min on 4 vCPUs (Intel Xeon).", "UppASD, classical Heisenberg Monte Carlo temperature scan with the model's ground state and spin waves (1 spin and 572 couplings per cell, supercells of some thousands of spins): 6.2 min on 2 vCPUs (AMD EPYC).", "Together these used 45 vCPU-minutes."]}}